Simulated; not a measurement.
{"formula": "PtSe2", "space_group": "Pbca", "property": "band gap", "method": {"name": "HSE06, without phonons or spin–orbit coupling, but for the values that name the coupling", "program": "dft", "known_error": "In our tests on nine compounds of Pd, Pt or Ir without moments, none an oxide, fluoride or chloride, HSE06 missed the measured gap by 0.3 eV on average, either way."}, "notes": ["HSE06's band edges were sought on its k-mesh, at points where the ground state's bands lie at or near their edges, and where its own levels pointed to a narrower gap. So a place that symmetry doesn't fix is usually taken from those bands, and is only rough.", "The change that spin–orbit coupling makes to the gap is from HSE06 made self-consistent with it.", "Coordinates of k are in the reciprocal axes of the conventional cell."], "structure": {"cell": {"a": 5.708, "b": 5.856, "c": 8.227}, "sites": [["Pt", "4a", 0, 0, 0], ["Se", "8c", 0.1124, 0.1207, 0.4099]], "relaxed_in": "r²SCAN+rVV10", "starting_structure": "a calculated one from the Alexandria database"}, "values": {"band_gap_eV": 1.55, "gap_type": "indirect", "valence_top_at": "near k = (0.25, 0, 0)", "conduction_bottom_at": "near k = (0.27, 0.41, 0)", "least_direct_gap_eV": 1.89, "least_direct_gap_at": "Γ", "band_gap_with_spin_orbit_eV": 1.51, "least_direct_gap_with_spin_orbit_eV": 1.85}, "measured": ["Measured on PtSe2 (1T, P-3m1): band gap 0.62 eV (film, bilayer, scanning tunneling spectroscopy)."], "ground_state": {"method": "r²SCAN+rVV10", "program": "dft", "energy_above_hull_meV_per_atom": 133, "band_gap_eV": 0.98, "band_gap_with_spin_orbit_eV": 0.94, "magnetic_order": "none"}, "notes_on_the_results": {"notes": ["The remaining notes are on the crystal's structure and ground state.", "The crystal lies 133 meV per atom above another structure of this formula, a measured one (COD 1539198) in space group P-3m1."]}, "run_times": {"this_property": ["HSE06 single point with band energies, 2 runs (12 atoms): 16 s (18 k-points, bands at 2 k-points) and 58 s (64 k-points, bands at 4 k-points) on 16 vCPUs (AMD EPYC).", "HSE06+SOC single point with band energies (12 atoms, 18 k-points, bands at 2 k-points): 93 s on 32 vCPUs (AMD EPYC).", "Together these used 69 vCPU-minutes."]}}